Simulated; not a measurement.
{"formula": "HgCr2O4", "space_group": "Fd-3m", "property": "dielectric response", "method": {"name": "r²SCAN+U (U = 1 eV on Cr) finite displacements for the vibrations and the Born charges, by forces and Berry phases, and HSE06 perturbation theory for the electronic permittivity, at 0 K, in its magnetic order", "program": "dft", "known_error": "In our tests of this method on magnetic insulators in which HSE06 gave a value, most of them with a U, the electronic permittivity was typically 5% from the measured one (12 crystals, whose mean errors reached 10%), and the static one typically 7% (15, many measured at room temperature, whose mean errors reached 21%)."}, "notes": ["Perturbation theory here doesn't take r²SCAN with spin, so the electronic permittivity is HSE06's, on the same structure.", "The indices and the reflectance, at normal incidence, hold well below the gap and above the vibrations, and the polarisability is by Clausius and Mossotti's relation.", "Tensors have x along a and y in the plane of a and b, and a Born tensor is that of the atom at its site's listed position, with a row for each direction of the field.", "The listed frequencies are harmonic, at Γ and transverse, with each degenerate set given once. Stability away from Γ wasn't calculated.", "The values leave out spin–orbit coupling.", "The remaining notes are on the crystal's structure and ground state.", "In our tests on oxides, the gap in r²SCAN with a U missed measured ones by 0.5 eV on average, and was about as often too wide as too narrow.", "r²SCAN+U can choose the wrong magnetic order, or give one to a crystal that really has none."], "caution": "Some of these results are doubtful; see the notes after them.", "values": {"static_permittivity": 12.3, "electronic_permittivity": 5.1, "ionic_permittivity": 7.18, "refractive_index": 2.26, "principal_refractive_indices": [2.258, 2.258, 2.258], "birefringence": 0.0, "reflectance_below_the_gap": 0.149, "electronic_polarisability_Å3_per_formula_unit": 11.3, "static_permittivity_tensor": [[12.3, 0, 0], [0, 12.3, 0], [0, 0, 12.3]], "electronic_permittivity_tensor": [[5.1, 0, 0], [0, 5.1, 0], [0, 0, 5.1]], "born_charges_e": [{"site": "Hg", "mean": 2.67}, {"site": "Cr", "mean": 3.16, "tensor": [[3.16, 0.64, 0.64], [0.64, 3.16, 0.64], [0.64, 0.64, 3.16]]}, {"site": "O", "mean": -2.25, "tensor": [[-2.25, -0.04, -0.04], [-0.04, -2.25, -0.04], [-0.04, -0.04, -2.25]]}], "infrared_active_frequencies_cm-1": [109, 360, 458, 573], "permittivity_that_each_adds": [2.4, 0.84, 3.42, 0.53], "other_optical_frequencies_cm-1": [84, 196, 310, 397, 413, 444, 453, 460, 462, 578, 659, 676], "highest_polar_longitudinal_frequency_cm-1": 663}, "structure": {"origin_choice": 2, "cell": {"a": 8.698}, "sites": [["Hg", "8a", 0.125, 0.125, 0.125], ["Cr", "16d", 0.5, 0.5, 0.5], ["O", "32e", 0.2708, 0.2708, 0.2708]], "relaxed_in": "r²SCAN+U (U = 1 eV on Cr)", "starting_structure": "a measured one from the Crystallography Open Database"}, "ground_state": {"method": "r²SCAN+U", "program": "dft", "energy_above_hull_meV_per_atom": 9, "magnetic_order": "ferromagnetic"}, "notes_on_the_results": {"notes": ["Of the 7.18 that the ions add to the mean permittivity, 3.42 comes from the vibration at 458 cm⁻¹ (kinetic energy 65% O and 35% Cr), 2.40 from that at 109 cm⁻¹ (43% Hg, 36% Cr and 21% O) and 0.84 from that at 360 cm⁻¹ (87% Cr and 10% O). The polar vibrations' mean frequency, weighted by what each adds and taken over inverse squares, is 177 cm⁻¹.", "The lowest optical vibration's kinetic energy is 99% Hg, and the highest one's 100% O.", "Where the gap without exact exchange is narrow or closed, as it is here, HSE06's electronic permittivity can be far off.", "The structure's symmetry forbids piezoelectricity.", "For comparison, the crystal was relaxed again and calculated wholly in PBEsol, with a U of 2.8 eV on Cr. Its volume there is 0.8% smaller. Its gap on the k-mesh is then 0.84 eV. That gives a mean electronic permittivity of 6.66 and a static one of 13.4, with the lowest vibration at 81 cm⁻¹. That relaxation, and any run in PBEsol with phonons or Berry phases, count in this record's times, but not in its values.", "The remaining notes are on the crystal's structure and ground state.", "The gap depends on the magnetic order: on the k-points of the final runs in r²SCAN+U, an order with opposed spins at +3.3 meV per Cr has a gap about 0.3 eV wider than the given order's."]}, "run_times": {"this_property": ["r²SCAN+U finite-difference Γ-point phonons with their ground state (14 atoms, 5×5×5 k-mesh, spin-polarised): 48 s on 16 vCPUs (AMD EPYC).", "r²SCAN+U single point with Berry-phase polarisation, 2 runs (14 atoms, 5×5×5 k-mesh, spin-polarised): 8 to 26 s each on 4 vCPUs (AMD EPYC).", "r²SCAN+U single point with Berry-phase polarisation, 3 runs (14 atoms, 5×5×5 k-mesh, spin-polarised): 12 to 13 s each on 16 vCPUs (AMD EPYC), summing to 38 s.", "HSE06 single point (14 atoms, 3×3×3 k-mesh, spin-polarised): 31 s on 16 vCPUs (Intel Xeon).", "HSE06 DFPT permittivity and Born charges with their ground state (14 atoms, 3×3×3 k-mesh, further k-points of its own for the field's response, spin-polarised): 2.2 min on 16 vCPUs (AMD EPYC).", "PBEsol+U single point, 2 runs (14 atoms, spin-polarised): 5 s (4×4×4 k-mesh) and 8 s (6×6×6 k-mesh) on 4 vCPUs (AMD EPYC).", "PBEsol+U relaxation (14 atoms, 5×5×5 k-mesh, spin-polarised, 5 steps): 11 s on 4 vCPUs (AMD EPYC).", "PBEsol+U single point with band energies, 2 runs (14 atoms, 6×6×6 k-mesh, spin-polarised): 14 s (bands at 17 k-points) and 15 s (bands at 48 k-points) on 4 vCPUs (AMD EPYC).", "PBEsol+U DFPT Γ-point phonons, permittivity and Born charges with their ground state (14 atoms, 5×5×5 k-mesh, further k-points of its own for the field's response, spin-polarised): 53 s on 16 vCPUs (AMD EPYC).", "Together these used 86 vCPU-minutes."]}}